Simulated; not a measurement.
{"step": "SiH2I2* → SiHI2* + H*", "covered_by": "CH3CH(CH3)O*, 6 in the cell, or 4.4 a nm²", "face": "C54-TiSi₂(111)", "about": "Part of a network of reactions for the thermal atomic layer deposition of TiSi2 on itself. The slab was cut from the crystal at rev-vdW-DF2's lattice (a = 4.805, b = 8.267, c = 8.541 Å), and is 6.9 Å thick, with its lowest 42% of atoms held and Si outermost. In rev-vdW-DF2 it had the lowest surface energy of 26 endings of 9 low-index faces that aren't polar, each in its smallest cell, at chemical potentials midway between those of the film's equilibria with its two neighbouring solids. In rev-vdW-DF2's tests of this slab with Cl, CO and an adatom, a finer k-mesh than the energies' moved an energy of adsorption by up to 0.01 eV (1.1%), a wider cell (where the site was the same) by 0.006 eV (0.5%), and more held layers by 0.04 eV (3.5%), where the percentages are of those energies' mean size. The film is taken to be this form of the crystal, though it may grow in another, or be amorphous.", "method": "Plane-wave PAW DFT in our DFT code. rev-vdW-DF2 made the structures and vibrations, from starts that learned potentials proposed, and r²SCAN+rVV10, optB88-vdW and RPBE are single points on those structures. optB88-vdW is close kin to rev-vdW-DF2, so their agreement shows little. RPBE has no dispersion, so it binds large fragments too weakly, to the slab and to each other. A star marks what is adsorbed. Energies are electronic, with no zero-point energy unless they say so. PET-MAD ran with D3 dispersion. The slab is Ti24Si48, with its lowest 30 atoms held, in a cell of 1.36 nm² by 27.5 Å, with a dipole correction. Its k-mesh is 2×2 shifted for structures and 3×3 for energies, which are extrapolated from a Gaussian smearing of 0.2 eV. Each energy had a search for lower electronic states. rev-vdW-DF2's also tested for a magnet, and the other methods have spin only where it found one. In a bond or a structure the slab's atoms are marked (s) and the layer's (l), and z is from the slab's highest atom under the layer alone. Atoms count as bonded within 1.22 times the sum of their covalent radii plus 0.1 Å, and hollows of different stacking aren't told apart. Wavenumbers are with the slab held still, so by the reduced mass the stretch of a bond to one of its atoms is too low, by up to about half where that atom is much the lighter. The layer is held still too, so the stretch of a heavy atom's bond to one of its light atoms can be several times too low. The layer's copies are spectators, and whatever the equation names is added to them. Every structure has that same count, which stay whole on the slab but are arranged anew, and its energy is taken against the layer alone, as its own search arranged it, which needn't be the lowest way. What is added can squeeze the spectators into the rest of a small cell, which can cost more than on a wide face at this coverage. Only a metal atom that is added, bare or in a complex, may bond to spectators, and not if one of its ligands is their like. Any other bond to one counts as another species, and so as another step. Whether such a layer would form, or last at a process's temperature, isn't tested here. Each reactant and product is at its lowest found, in a cell of its own with the whole layer. But SiH2I2* was sought by landing the free molecule, so a lower form may lie behind a barrier. A path may pass through such a form, and the values still count from the given one.", "the_layer_alone_in_rev-vdW-DF2": {"copies_by_their_bonds": {"O to 1 Si": 3, "O to 1 Si and 1 Ti": 3}, "it_rebuilds_the_face": "It moves atoms of the slab by up to about 1.1 Å."}, "search": "The learned potential PET-MAD began 18 scans and 40 guesses with the bonds half made, tried tops in 80 further arrangements of the spectators, and refined the lowest. DFT tried 2 of its lowest paths, and a lower one may exist. Moves between sites, of the spectators too, are taken to be faster than the step.", "known_errors": ["Against 15 barriers of small molecules on Ru, Rh, Ir and NiAl, derived from measurements (three are those of functionals that match molecular beams, one of them RPBE), the mean absolute error was 0.41 eV (46% of the mean size) in rev-vdW-DF2, 0.50 (55%) in r²SCAN+rVV10, 0.35 (39%) in optB88-vdW and 0.16 (18%) in RPBE. On average rev-vdW-DF2 put the 7 from the gas 0.56 eV (77%) too low, the 5 splittings on the surface 0.29 eV (31%) too low and the 3 recombinations 0.28 eV (22%) too high. In rev-vdW-DF2, 29 differences between them of over 0.2 eV (0.87 on average) were 58% off, and 86% had the right sign. So rev-vdW-DF2 missed our pass mark (0.2 eV and 25%, with differences under 50% off and 85% right in sign). RPBE met it. Trends between faces are barely tested. No measured case had a halogen, a precursor or a large ligand, or was on Mo or a silicide.", "That check is of clean faces. Among spectators only two values were checked, water's binding among O on Ru and CO's barrier to burning among O on Rh (with 0.44 of a layer, against the measured 0.5), and the mean absolute error was 0.18 eV (20% of the mean size) in rev-vdW-DF2, 0.33 (37%) in r²SCAN+rVV10, 0.18 (21%) in optB88-vdW and 0.27 (30%) in RPBE. These are too few for a pass.", "A lower arrangement may exist. A fragment that is no step's reactant has seldom had such a start.", "Of 161 random states and tops on covered faces, a search twice as long from another seed found one lower by over 0.1 eV for 29 (18%), by 1.12 eV at most, and only a higher one for 25. It found one for 1 of the 2 that had none.", "In 14 random cases with no spin in the narrower cells, VASP's r²SCAN+rVV10 gave the saddles' heights over their two ends within 0.008 eV of this program's on average (1.0% of their mean size), and 0.04 eV at worst."], "outcome": "The top is a saddle that was converged on DFT's forces, with a negative curvature along its mode. DFT relaxations from its two sides gave the structures before and after it. Those could stop at 0.05 eV/Å, so either may be a shelf and no true minimum.", "top_above_the_reactants_eV": {"covered": {"r²SCAN+rVV10": 2.28, "optB88-vdW": 2.11, "RPBE": 3.55}}, "top_above_the_free_molecule_eV": {"covered": {"r²SCAN+rVV10": 1.92, "optB88-vdW": 1.62, "RPBE": 3.75, "signs": "agree"}}, "top_above_the_products_eV": {"covered": {"r²SCAN+rVV10": 1.71, "optB88-vdW": 1.43, "RPBE": 1.19}}, "reaction_energy_eV": {"covered": {"rev-vdW-DF2": 0.61, "r²SCAN+rVV10": 0.57, "optB88-vdW": 0.68, "RPBE": 2.36, "range": "1.79 eV, 170% of their mean size (0.11 eV without RPBE)", "signs": "agree"}, "clean": {"rev-vdW-DF2": -0.89, "r²SCAN+rVV10": -0.86, "optB88-vdW": -0.79, "RPBE": -0.71}}, "rates": {"about": "By transition-state theory, at kT/h over the highest in free energy of the top and the two sides, with no tunnelling, diffusion or count of equivalent paths. Where two fragments meet, a constant is per site, and is to be multiplied by both coverages. The adsorbate's atoms vibrate harmonically on a rigid slab, with imaginary modes and those under 50 cm⁻¹ raised to that, which understates the entropy of what is loosely bound. They leave out the layer's own vibrations and the entropy of its arrangements.", "°C": [200, 300, 400], "forward": {"rev-vdW-DF2_zero_point_change_to_the_top_eV": -0.08, "rev-vdW-DF2_prefactor_over_the_top_at_300_°C_per_s": "1.0e+12", "log10_rate_constant_per_s": {"rev-vdW-DF2": [-10.3, -6.4, -3.6], "r²SCAN+rVV10": [-11.5, -7.3, -4.4], "optB88-vdW": [-9.7, -5.8, -3.2], "RPBE": [-25.0, -18.5, -14.0], "range": [15.3, 12.7, 10.8], "range_without_RPBE": [1.8, 1.5, 1.2]}}, "backward": {"rev-vdW-DF2_zero_point_change_to_the_top_eV": -0.07, "rev-vdW-DF2_prefactor_over_the_top_at_300_°C_per_s": "1.4e+13", "log10_rate_constant_per_s": {"rev-vdW-DF2": [-2.9, 0.0, 2.0], "r²SCAN+rVV10": [-4.4, -1.3, 0.9], "optB88-vdW": [-1.4, 1.2, 3.0], "RPBE": [1.1, 3.2, 4.8], "range": [5.5, 4.5, 3.9], "range_without_RPBE": [3.0, 2.5, 2.1]}}, "from_the_gas": {"about": "Of an ideal gas that is trapped at every collision, and then either leaves or takes this step, on 15 sites a nm². It assumes a free way to where the path begins, which may be a ready hole in the layer, so the real chance may be orders of magnitude lower.", "collisions_per_site_and_s_at_10_Pa": [4800.0, 4400.0, 4000.0], "log10_chance_per_collision_if_the_way_in_is_free": {"rev-vdW-DF2": [-24.0, -20.5, -18.0], "r²SCAN+rVV10": [-25.0, -21.3, -18.7], "optB88-vdW": [-21.8, -18.7, -16.5], "RPBE": [-44.5, -37.4, -32.4], "range": [22.7, 18.7, 15.9], "range_without_RPBE": [3.2, 2.6, 2.2]}}}, "in_rev-vdW-DF2": {"apart": {"SiH2I2*": "it lies clear of the slab", "H*": "H to 1 Si and 1 Ti", "SiHI2*": "Si to 2 Si and 1 Ti"}, "along_the_path": {"before": {"eV_against_the_top_on_the_structures_mesh": -0.92, "parting_Si2–H4_Å": 1.49, "bonded": "no bond to the slab"}, "top": {"eV_against_the_top_on_the_structures_mesh": 0.0, "parting_Si2–H4_Å": 2.42, "bonded": "I to 1 Si and 1 Ti; H to 1 Si"}, "after": {"eV_against_the_top_on_the_structures_mesh": -1.05, "parting_Si2–H4_Å": 5.64, "bonded": "I to 1 Si; H to 1 Si"}}, "at_the_top": {"bonds_to_the_slab_Å": {"I1–Ti(s)": [3.03], "I1–Si(s)": [3.11], "H4–Si(s)": [1.55]}, "own_bonds_Å": {"I1–Si2": 2.71, "Si2–H3": 1.52, "Si2–I5": 2.6}, "bader_charge_e": -1.12, "bader_charges_e": {"I1": -0.43, "Si2": 1.04, "H3": -0.66, "H4": -0.57, "I5": -0.51}, "work_function_eV": {"the_layer_alone": 3.34, "with_it": 4.26}, "wavenumbers_cm-1": "3i 35 41 49 63 85 140 209 267 502 526 549 689 1679 2017", "to_the_nearest_spectators_Å": ["H4–H(l) 1.99", "Si2–H(l) 2.78", "I1–H(l) 2.98"]}}, "notes": ["On the clean face's lowest proposed path DFT found no saddle, as it only falls towards the products, so there is no top to compare.", "SiH2I2* is bound differently on the clean face (I to 1 Ti), so the two faces' values are of unlike states.", "In RPBE the reactant lies above the free molecule at this structure, so barriers and rates from that state mean little there."], "doubts": ["Some of these results are doubtful; see the notes after them."], "notes_on_the_results": {"doubts": ["SiH2I2*, with the layer, moves an atom of the slab by about 1.12 Å, so it doesn't simply lie on the face as that was cut.", "In rev-vdW-DF2 1 of 6 starts of SiH2I2* didn't stay as they were. The lowest of those became SiHI2* + H*, 1.17 eV above the given state, which may be short-lived.", "SiH2I2* on the clean face has a pose 0.46 eV lower in rev-vdW-DF2 that counts as broken, though its Si–H distance is only 2.06 Å, so its energy depends on where a bond is taken to end.", "In rev-vdW-DF2 2 of 5 starts of SiH2I2* on the clean face didn't stay as they were. The lowest of those became SiHI2* + H*, 0.46 eV below the given state, which may be short-lived.", "On PET-MAD 17 of 112 starts of SiH2I2* on the clean face broke up, so it may split as it lands. Its state is only the lowest that stayed whole.", "H*, with the layer, moves an atom of the slab by about 1.46 Å, so it doesn't simply lie on the face as that was cut.", "SiHI2*, with the layer, moves an atom of the slab by about 1.3 Å, so it doesn't simply lie on the face as that was cut.", "The top, with the layer, moves an atom of the slab by about 1.55 Å, so it doesn't simply lie on the face as that was cut."]}, "run_times": ["a search for a fragment's layers with the learned potential PET-MAD (204 atoms): 7,792 s on 16 vCPUs (AMD EPYC).", "anneals by molecular dynamics, and relaxations with a learned potential, and not DFT (138 atoms): 134 s on one shared H100.", "relaxations with a learned potential, and not DFT (138 atoms): 3 s on one shared H100.", "rev-vdW-DF2 relaxation of a slab in our DFT code, 5 runs (138 atoms): 222 to 405 s each on 16 vCPUs (AMD EPYC, Intel Xeon).", "rev-vdW-DF2 single point on a slab in our DFT code, with a search for lower electronic states, 4 runs (138 to 143 atoms): 39 to 751 s each on 16 vCPUs (AMD EPYC, Intel Xeon).", "a search for a fragment's poses with the learned potential PET-MAD (77 atoms): 744 s on 16 vCPUs (AMD EPYC).", "a search for a step's saddles with the learned potential PET-MAD, 2 runs (77 to 143 atoms): 1,376 to 2,498 s each on 16 vCPUs (AMD EPYC, Intel Xeon).", "a search for a fragment's poses among spectators with the learned potential PET-MAD (143 atoms): 4,174 s on 16 vCPUs (AMD EPYC).", "rev-vdW-DF2 search for a saddle and its ends in our DFT code, with the learned potential PET-MAD choosing the steps (143 atoms): 3,566 s on 16 vCPUs (Intel Xeon).", "r²SCAN+rVV10 single point on a slab in our DFT code, with a search for lower electronic states, 2 runs (138 to 143 atoms): 206 to 235 s each on 16 vCPUs (AMD EPYC, Intel Xeon).", "optB88-vdW single point on a slab in our DFT code, with a search for lower electronic states, 2 runs (138 to 143 atoms): 102 to 116 s each on 16 vCPUs (Intel Xeon).", "RPBE single point on a slab in our DFT code, with a search for lower electronic states, 2 runs (138 to 143 atoms): 35 to 66 s each on 16 vCPUs (AMD EPYC, Intel Xeon).", "rev-vdW-DF2 force constants of an adsorbate by finite differences in our DFT code (143 atoms): 1,710 s on 16 vCPUs (Intel Xeon)."]}